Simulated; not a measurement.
{"formula": "Pa6PS5", "space_group": "C2/m", "property": "magnetic ground state among collinear orders", "method": {"name": "r²SCAN", "program": "dft", "known_error": "On compounds of Ce, Yb and the actinides in our tests, it told rightly whether a magnet has a net moment or is an antiferromagnet in 29 of 41, and gave moments to 30 of 43 that have no magnetic order. Its competing phases and elements may have used any of our builds. Put on one zero, their energies agreed within 0.13 meV per atom in nine of ten, but about one magnetic run in fifty ended in another state."}, "notes": ["The moments are spins alone, and a site's is that within a sphere whose radius is about 0.4 of its atom's shortest bond.", "A label such as Pa1 counts that element's sites, in the structure's order.", "The values with spin–orbit coupling rest on a further run, with no atom moved and the spins started along c. All the others leave it out.", "The polarisation is averaged over about 0.1 eV.", "Few compounds of Pa have been made, so a missing competing phase is likelier than usual.", "DFT can miss strong correlation in the 5f bands of protactinium, so the real states at the Fermi level may be quite different."], "caution": "Some of these results are doubtful; see the notes after them.", "values": {"magnetic_order": "ferromagnetic", "kind_of_order_is_decided_in_this_method": false, "net_moment_μB_per_formula_unit": 2.02, "magnetisation_T": 0.093, "site_moments_μB": {"Pa1": 0.22, "Pa2": 0.25}, "spin_polarisation_at_fermi_level_percent": 30, "with_spin_orbit": {"sizes_of_spin_moments_μB": {"Pa": 0.0}, "net_spin_moment_μB_per_formula_unit": 0.0}, "without_it_on_the_same_k_points": {"sizes_of_spin_moments_μB": {"Pa": 0.24}, "net_spin_moment_μB_per_formula_unit": 2.02}, "list_of_orders": [{"order": "parallel spins", "energy_meV_per_magnetic_atom": 0}, {"order": "no moments", "energy_meV_per_magnetic_atom": 2.7}]}, "structure": {"cell": {"a": 6.533, "b": 11.941, "c": 6.924, "beta": 110.52}, "sites": [["Pa", "4i", 0.2524, 0, 0.7515], ["Pa", "8j", 0.2484, 0.3332, 0.7489], ["P", "2a", 0, 0, 0], ["S", "2d", 0, 0.5, 0.5], ["S", "4g", 0, 0.3326, 0], ["S", "4h", 0, 0.1647, 0.5]], "relaxed_in": "r²SCAN", "starting_structure": "a calculated one from the Alexandria database"}, "ground_state": {"method": "r²SCAN", "program": "dft", "energy_above_hull_meV_per_atom": 0}, "notes_on_the_results": {"notes": ["By their coarse meshes of k-points, the list's energies can be several meV off.", "The magnetic order is undecided, since the lowest states are too close to rank with confidence. One of them has no moments, and the values are for another. The pairs that S bridges at over 140° are Pa–S–Pa at 5.53 Å (179 to 180°). DFT often gives a metal weak moments that the real one lacks, so this one's may not be real.", "This is the lowest state found from 27 collinear starts. The list's distances and energies, per Pa, are from rougher runs with fewer k-points, on the structure relaxed from parallel spins. With the two compared states relaxed and with the full k-points, the best other state lies 2.2 meV per Pa higher.", "Its states at the Fermi level have no value with spin–orbit coupling, since the ground state and the further runs with it and without it don't all have the same net moment, which may or may not be the coupling's doing.", "The moments vanish in a run with spin–orbit coupling, so the magnetic order that is given may exist only without it."]}}